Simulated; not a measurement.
{"fragment": "Al(N(CH3)2)2(CH3)", "formula": "AlC5H15N2", "covered_by": "C*, 12 in the cell, or 8.6 a nm²", "face": "Al₃Ti(110)", "about": "Part of a network of reactions for the thermal atomic layer deposition of Al3Ti on itself. The slab was cut from the crystal at rev-vdW-DF2's lattice (a = 3.833, c = 8.610 Å), and is 8.1 Å thick, with its lowest 57% of atoms held and Al outermost. In rev-vdW-DF2 it had the lowest surface energy of 23 endings of 9 low-index faces that aren't polar, each in its smallest cell, at chemical potentials midway between those of the film's equilibria with its two neighbouring solids. In rev-vdW-DF2's tests of this slab with Cl, CO and an adatom, a finer k-mesh than the energies' moved an energy of adsorption by up to 0.03 eV (1.9%), a wider cell (where the site was the same) by 0.007 eV (0.5%), and more held layers by 0.07 eV (4.5%), where the percentages are of those energies' mean size.", "method": "Plane-wave PAW DFT in our DFT code. rev-vdW-DF2 made the structures and vibrations, from starts that learned potentials proposed, and r²SCAN+rVV10, optB88-vdW and RPBE are single points on those structures. optB88-vdW is close kin to rev-vdW-DF2, so their agreement shows little. RPBE has no dispersion, so it binds large fragments too weakly, to the slab and to each other. A star marks what is adsorbed. Energies are electronic, with no zero-point energy unless they say so. PET-MAD ran with D3 dispersion. The slab is Al66Ti18, with its lowest 48 atoms held, in a cell of 1.40 nm² by 25 Å, with a dipole correction. Its k-mesh is 2×2 shifted for structures and 3×3 shifted for energies, which are extrapolated from a Gaussian smearing of 0.2 eV. Each energy had a search for lower electronic states. rev-vdW-DF2's also tested for a magnet, and the other methods have spin only where it found one. In a bond or a structure the slab's atoms are marked (s) and the layer's (l), and z is from the slab's highest atom under the layer alone. Atoms count as bonded within 1.22 times the sum of their covalent radii plus 0.1 Å, and hollows of different stacking aren't told apart. Wavenumbers are with the slab held still, so by the reduced mass the stretch of a bond to one of its atoms is too low, by up to about half where that atom is much the lighter. The layer is held still too, so the stretch of a heavy atom's bond to one of its light atoms can be several times too low. The layer's copies are spectators, and whatever the equation names is added to them. Every structure has that same count, which stay whole on the slab but are arranged anew, and its energy is taken against the layer alone, as its own search arranged it, which needn't be the lowest way. What is added can squeeze the spectators into the rest of a small cell, which can cost more than on a wide face at this coverage. Only a metal atom that is added, bare or in a complex, may bond to spectators, and not if one of its ligands is their like. Any other bond to one counts as another species, and so as another step. Whether such a layer would form, or last at a process's temperature, isn't tested here.", "the_layer_alone_in_rev-vdW-DF2": {"copies_by_their_bonds": {"C to 4 Al and 1 Ti": 6, "C to 4 Al and 2 Ti": 3, "C to 3 Al and 1 Ti": 2, "C to 3 Al and 2 Ti": 1}, "copies_under_a_slab_atom": 6, "it_rebuilds_the_face": "It moves atoms of the slab by up to about 1.6 Å."}, "known_errors": ["Against 9 binding energies of H, O and small molecules on Ru, Rh and Ir, derived from measurements, the mean absolute error was 0.33 eV (29% of the mean size) in rev-vdW-DF2, 0.49 (43%) in r²SCAN+rVV10, 0.33 (29%) in optB88-vdW and 0.29 (25%) in RPBE. In rev-vdW-DF2, all of them were too strong. RPBE's error is mostly that of NH₃ and two alkanes, which it binds too weakly or not at all. In rev-vdW-DF2, 7 differences between them of over 0.2 eV (0.61 on average) were 25% off, and 100% had the right sign. So rev-vdW-DF2 missed our pass mark (0.2 eV and 25%, with differences under 50% off and 85% right in sign). Trends between faces are barely tested. No measured case had a halogen, a precursor or a large ligand, or was on Mo or a compound.", "In all 26 whole reactions that were checked against tabulated enthalpies (of metal halides, carbonyls and RuO₄), all four methods put the way from the gaseous precursor to the film too far uphill, by a mean 1.6 to 1.9 eV a molecule (47% to 57% of the mean size). Their spread doesn't show this error, and how it's shared among the steps is unknown.", "That check is of clean faces. Among spectators only two values were checked, water's binding among O on Ru and CO's barrier to burning among O on Rh (with 0.44 of a layer, against the measured 0.5), and the mean absolute error was 0.18 eV (20% of the mean size) in rev-vdW-DF2, 0.33 (37%) in r²SCAN+rVV10, 0.18 (21%) in optB88-vdW and 0.27 (30%) in RPBE. These are too few for a pass.", "A lower arrangement may exist. A fragment that is no step's reactant has seldom had such a start.", "Of 161 random states and tops on covered faces, a search twice as long from another seed found one lower by over 0.1 eV for 29 (18%), by 1.12 eV at most, and only a higher one for 25. It found one for 1 of the 2 that had none.", "In 14 random cases with no spin in the narrower cells, VASP's r²SCAN+rVV10 gave the saddles' heights over their two ends within 0.008 eV of this program's on average (1.0% of their mean size), and 0.04 eV at worst."], "search": "The learned potential PET-MAD relaxed 124 starts, and then 64 changes to the lowest. Some were set aside, as two spectators came within bonding distance (40 starts); one of the slab's atoms left its site (15 starts); it broke up (2 starts); it bonded to a spectator (1 start). Another learned potential relaxed the lowest again. DFT relaxed 6 of the proposed structures. The given state is from one that was taken from the path of a step.", "reaction": "Al(N(CH3)2)2(CH3)(g) → Al(N(CH3)2)2(CH3)*", "its_energy_eV": {"covered": {"rev-vdW-DF2": -4.34, "r²SCAN+rVV10": -4.55, "optB88-vdW": -4.63, "RPBE": -2.52, "range": "2.11 eV, 53% of their mean size (0.29 eV without RPBE)", "signs": "agree"}, "clean": {"rev-vdW-DF2": -2.61, "r²SCAN+rVV10": -2.8, "optB88-vdW": -2.64, "RPBE": -1.1}}, "rise_from_the_clean_face_eV": {"rev-vdW-DF2": -1.73, "r²SCAN+rVV10": -1.74, "optB88-vdW": -1.99, "RPBE": -1.42, "range": "0.57 eV, 33% of their mean size (0.26 eV without RPBE)", "signs": "agree"}, "in_rev-vdW-DF2": {"bonded": "Al to 1 Al; N to 1 Al (×2); Al to a spectator's C", "bonded_on_the_clean_face": "Al to 4 Al and 1 Ti; N to 1 Al (×2)", "bonds_to_the_slab_Å": {"Al1–Al(s)": [2.8], "N10–Al(s)": [1.96], "N19–Al(s)": [1.97]}, "own_bonds_Å": {"Al1–C2": 1.97, "Al1–N10": 2.05, "C6–N10": 1.49, "N10–C11": 1.48, "Al1–N19": 2.03, "C15–N19": 1.49, "N19–C20": 1.49}, "bader_charge_e": "not given, as its basins were doubtful", "work_function_eV": {"the_layer_alone": 4.04, "with_it": 3.53}, "to_the_nearest_spectators_Å": ["Al1–C(l) 1.99", "H12–C(l) 2.89", "N19–C(l) 3.29"], "structure_Å": "Al1 0.00 0.00 0.74; C2 1.50 -0.19 2.01; H3 2.30 0.54 1.80; H4 1.23 -0.09 3.07; H5 1.97 -1.19 1.89; C6 -0.81 -2.45 2.15; H7 -0.78 -2.02 3.16; H8 0.21 -2.76 1.87; H9 -1.44 -3.36 2.18; N10 -1.35 -1.48 1.17; C11 -2.76 -1.20 1.52; H12 -3.22 -0.51 0.80; H13 -3.35 -2.14 1.53; H14 -2.84 -0.76 2.53; C15 -1.91 1.97 1.84; H16 -1.71 1.46 2.80; H17 -2.79 1.51 1.37; H18 -2.15 3.02 2.05; N19 -0.73 1.89 0.94; C20 0.34 2.73 1.55; H21 1.29 2.62 1.01; H22 0.05 3.80 1.53; H23 0.52 2.43 2.60; Al(s) -1.17 -2.10 -0.69; Al(s) -1.18 2.59 -0.84; C(l) 0.18 -0.63 -1.14; C(l) -5.33 -0.53 -1.18; C(l) 0.41 3.18 -1.86"}, "doubts": ["Some of these results are doubtful; see the notes after them."], "notes_on_the_results": {"doubts": ["Al(N(CH3)2)2(CH3)*, with the layer, moves an atom of the slab by about 1.79 Å, so it doesn't simply lie on the face as that was cut."]}, "run_times": ["a search for a fragment's layers with the learned potential PET-MAD (108 atoms): 3,898 s on 16 vCPUs (AMD EPYC).", "anneals by molecular dynamics, and relaxations with a learned potential, and not DFT (96 atoms): 71 s on one shared H100.", "relaxations with a learned potential, and not DFT, 2 runs (96 to 119 atoms): 2 s each on one shared H100.", "rev-vdW-DF2 relaxation of a slab in our DFT code, 11 runs (96 to 119 atoms): 70 to 269 s each on 16 vCPUs (AMD EPYC, Intel Xeon).", "rev-vdW-DF2 single point on a slab in our DFT code, with a search for lower electronic states, 6 runs (96 to 119 atoms): 18 to 716 s each on 16 vCPUs (AMD EPYC, Intel Xeon).", "a search for a fragment's poses with the learned potential PET-MAD (107 atoms): 781 s on 16 vCPUs (AMD EPYC).", "a search for a fragment's poses among spectators with the learned potential PET-MAD (119 atoms): 982 s on 16 vCPUs (AMD EPYC).", "r²SCAN+rVV10 single point on a slab in our DFT code, with a search for lower electronic states, 3 runs (96 to 119 atoms): 114 to 292 s each on 16 vCPUs (AMD EPYC, Intel Xeon).", "optB88-vdW single point on a slab in our DFT code, with a search for lower electronic states, 3 runs (96 to 119 atoms): 31 to 63 s each on 16 vCPUs (AMD EPYC, Intel Xeon).", "RPBE single point on a slab in our DFT code, with a search for lower electronic states, 3 runs (96 to 119 atoms): 75 to 84 s each on 16 vCPUs (Intel Xeon).", "rev-vdW-DF2 force constants of an adsorbate by finite differences in our DFT code, 4 runs (119 atoms): 457 to 1,089 s each on 16 vCPUs (AMD EPYC, Intel Xeon)."]}